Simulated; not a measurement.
{"formula": "C14H14CdCl2N2O", "space_group": "P-1", "property": "effective masses", "method": {"name": "r²SCAN+rVV10 without spin–orbit coupling or phonons, as the bare bands' conductivity masses, averaged over each edge's carriers at 300 K", "program": "The DFT code and BoltzTraP2 26.3.1"}, "notes": ["A carrier's mass is the harmonic mean over directions.", "The distance to the next band is the least at one k-point, among the states within 0.1 eV of the edge.", "A density-of-states mass gives the effective density of states at 300 K, and can lie under the conductivity mass where a band isn't parabolic.", "Values are capped at 50 mₑ. A heavier mass is only rough, and the interpolation's noise can make it far too light.", "Coordinates of k are in the reciprocal axes of the conventional cell.", "The remaining notes are on the crystal's structure and ground state.", "In a crystal of molecules, the gap in r²SCAN+rVV10 was typically 35 to 45% narrower than by G₀W₀ in our tests."], "values": {"electron_mass_mₑ": 14, "electron_masses_by_direction_mₑ": {"at 24° from [01−1]": 6.9, "at 16° from [111]": 19, "at 20° from a": 48}, "electron_density_of_states_mass_mₑ": 8.2, "effective_density_of_conduction_states_at_300_K_per_cm3": 5.9e+20, "conduction_bottom_at": "zone-boundary point k = (0.5, 0, 0)", "distance_to_the_next_conduction_band_eV": 0.11, "hole_mass_mₑ": 3.3, "hole_masses_by_direction_mₑ": {"at 12° from [1−11]": 2.0, "at 17° from the normal to the bc plane": 2.5, "at 11° from [011]": "over 50"}, "hole_density_of_states_mass_mₑ": 4.4, "effective_density_of_valence_states_at_300_K_per_cm3": 2.3e+20, "valence_top_at": "zone-boundary point k = (0, 0.5, −0.5)", "distance_to_the_next_valence_band_eV": 0.38}, "structure": {"cell": {"a": 7.677, "b": 9.196, "c": 10.518, "alpha": 94.27, "beta": 92.35, "gamma": 96.35}, "sites": [["N", "2i", 0.2312, 0.394, 0.1818], ["N", "2i", 0.2524, 0.5509, 0.972], ["H", "2i", 0.0471, 0.2314, 0.4852], ["H", "2i", 0.0859, 0.4097, 0.5654], ["H", "2i", 0.1512, 0.9767, 0.8071], ["H", "2i", 0.1521, 0.8109, 0.9809], ["H", "2i", 0.2373, 0.8694, 0.4709], ["H", "2i", 0.1522, 0.0027, 0.5769], ["H", "2i", 0.2456, 0.1147, 0.3692], ["H", "2i", 0.2645, 0.3035, 0.543], ["H", "2i", 0.3367, 0.3655, 0.8759], ["H", "2i", 0.3434, -0.0027, 0.1712], ["H", "2i", 0.3649, 0.1393, 0.9741], ["H", "2i", 0.3511, 0.6532, 0.5566], ["H", "2i", 0.3564, 0.4876, 0.7287], ["H", "2i", 0.3793, 0.9993, 0.5692], ["Cd", "2i", 0.207, 0.6341, 0.1804], ["C", "2i", 0.1401, 0.33, 0.5017], ["C", "2i", 0.1976, 0.8701, 0.7906], ["C", "2i", 0.1989, 0.7772, 0.8883], ["C", "2i", 0.2177, 0.3198, 0.2851], ["C", "2i", 0.2525, 0.8275, 0.6698], ["C", "2i", 0.2539, 0.9292, 0.565], ["C", "2i", 0.2563, 0.1743, 0.2846], ["C", "2i", 0.2558, 0.6384, 0.8682], ["C", "2i", 0.2827, 0.3304, 0.0725], ["C", "2i", 0.2934, 0.4184, 0.9631], ["C", "2i", 0.3103, 0.109, 0.1724], ["C", "2i", 0.3236, 0.1868, 0.0638], ["C", "2i", 0.3086, 0.6881, 0.6502], ["C", "2i", 0.3111, 0.5944, 0.7473], ["O", "2i", 0.1661, 0.3994, 0.3848], ["Cl", "2i", 0.0235, 0.2177, 0.7746], ["Cl", "2i", 0.4803, 0.7647, 0.2781]], "relaxed_in": "r²SCAN+rVV10", "starting_structure": "a measured one from the Crystallography Open Database"}, "ground_state": {"method": "r²SCAN+rVV10", "program": "dft", "energy_above_hull_meV_per_atom": 198, "magnetic_order": "none"}, "notes_on_the_results": {"notes": ["Holes, whose edge lies at the zone-boundary point k = (0, 0.5, −0.5): 2.03 mₑ at 12° from [1−11], 2.47 at 17° from the normal to the bc plane and 130 at 11° from [011], with a harmonic mean of 3.31. Their density-of-states mass, with all bands and valleys, is 4.35 mₑ. At the edge's own wavevector, the next band lies 0.59 eV lower. Among the states within 0.1 eV of the edge, that vertical distance falls to about 0.38 eV.", "The remaining notes are on the crystal's structure and ground state.", "Its volume ends 7% smaller than in the measured structure from which it began. The calculation leaves out thermal and zero-point expansion."], "on_the_method": {"known_error": "We have no test on crystals of molecules or on bands as narrow as its electrons' and holes', whose masses depend strongly on the functional, and whose real carriers often hop as small polarons."}}, "run_times": {"this_property": ["r²SCAN+rVV10 single point with band energies, 5 runs (68 atoms, 12 k-points): from 39 s (bands at 37 k-points) to 2.1 min (bands at 178 k-points) on 16 vCPUs, summing to 5.9 min.", "BoltzTraP2, band interpolation and Boltzmann transport (68 atoms, 4 bands, 460 irreducible k-points): 4 s on 4 vCPUs (AMD EPYC).", "Together these used 94 vCPU-minutes."]}}